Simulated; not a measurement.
{"title": "W dissolved in TiAl₃", "series": ["Guests in TiAl₃, on the Al site", "Guests in TiAl₃, on the Ti site", "W in intermetallic compounds, on a host atom's site"], "method": "Plane-wave PAW DFT in our DFT code, in a neutral periodic cell of the ideal crystal, of fixed size, at 0 K, with no zero-point energy or spin–orbit coupling. The learned potential PET-MAD-S 1.6 proposed starting structures, and gives none of the values. r²SCAN relaxed them with quicker settings: a 2×2×2 k-mesh, a smearing of 0.2 eV, coarser grids, larger cores for a host's late metals, and plane waves that fade out around 390 eV. r²SCAN's energies are single points at those structures, on a 6×6×5 mesh (interpolated from a coarser one) with that cutoff at 390 eV and a search for lower electronic and magnetic states, and are extrapolated from a smearing of 0.1 eV to none. PBEsol, RPBE and optB86b-vdW gave single points on the coarse mesh, with spin only where r²SCAN has moments and with those structures stretched to each one's own lattice, and take r²SCAN's correction for the mesh.", "definitions": "A solution energy is that of putting one guest atom in the crystal, and is positive where that costs energy. The guest comes from body-centred cubic W. A removed host atom goes to a reservoir at either of two limits. Each is where the host meets that pure element (hexagonal close-packed Ti; face-centred cubic Al) or, if that comes first, where the other element's vacancies cost nothing. Each method has its own limits, which are named as in r²SCAN. These are outer bounds, which ignore antisites, the host's other compounds and any that the guest would form. A relaxation volume is by how much the defect would swell the crystal at a fixed shape (which the bulk modulus also assumes), from the cell's pressure. The strain energy is roughly what that swelling would take off the solution energy, and hasn't been taken off. A route's highest saddle includes the making of any vacancy, and so is its activation energy in equilibrium, along its easiest direction. Routes and sites that aren't listed aren't compared, and may be lower.", "known_errors": "These solution energies haven't been checked against measurements. In compounds, activation energies were on average 51% off the measured ones, and 9 of 10 were too high. That misses our mark for the values. In tests, a final mesh 1.6 times as dense moved 9 solution energies by 0.03 eV on average (0.9% of their size, and 0.06 eV at most). Cells of twice the size moved 15 solution energies by 0.05 eV on average (1.4% of their size, and 0.19 eV at most). VASP in our DFT code's place moved 9 solution energies by 0.01 eV on average (0.3% of their size, and 0.03 eV at most).", "doubts": ["Some of these results are doubtful; see the notes after them."], "host": {"name": "TiAl₃", "structure": "TiAl₃ type", "space_group": "I4/mmm (139)", "r²SCAN lattice constants, Å": [3.825, 3.825, 8.56], "r²SCAN bulk modulus, GPa": 115, "supercell": "108 sites, at least 11.48 Å from their images", "formation energy, eV per atom": {"r²SCAN": -0.43, "PBEsol": -0.4, "RPBE": -0.39, "optB86b-vdW": -0.4}, "r²SCAN mean Bader charges, e": {"Ti": 0.9, "Al": -0.3}, "r²SCAN chemical potentials, in eV from the pure elements'": {"Ti-rich": {"Ti": 0.0, "Al": -0.58}, "Al-rich": {"Ti": -1.74, "Al": 0.0}}}, "sites": {"on the Ti site": {"solution energy, eV": {"against pure Ti": {"r²SCAN": 0.7, "PBEsol": 0.73, "RPBE": 0.73, "optB86b-vdW": 0.73}, "Ti-rich": {"r²SCAN": 0.7, "PBEsol": 0.73, "RPBE": 0.73, "optB86b-vdW": 0.73}, "Al-rich": {"r²SCAN": -1.04, "PBEsol": -0.88, "RPBE": -0.83, "optB86b-vdW": -0.88}}, "agreement": "r²SCAN, PBEsol, RPBE and optB86b-vdW put its value against pure Ti from 0.70 to 0.73 eV, a spread of 4% of r²SCAN's value.", "in r²SCAN": {"guest's nearest atoms' distances, Å": {"Al": [2.69, 2.69, 2.69, 2.69, 2.86, 2.86, 2.86, 2.86, 2.87, 2.87, 2.87, 2.87]}, "guest's Bader charge, e": -3.14, "guest's Bader volume, Å³": 31.9, "guest's moment, μB": 0.0, "relaxation volume, Å³": -4.8, "those distances in the perfect crystal, Å": {"Al": [2.71, 2.71, 2.71, 2.71, 2.87, 2.87, 2.87, 2.87, 2.87, 2.87, 2.87, 2.87]}, "guest's distance from the site, Å": 0.0, "largest move of a host atom, Å": 0.02, "strain energy of the fixed cell, eV": 0.0, "atoms around the guest (x y z from it, Å)": "Al 1.90 1.90 0.00; Al -1.90 -1.90 0.00; Al 1.90 -1.90 0.00; Al -1.90 1.90 0.00; Al 1.90 0.00 2.14; Al 0.00 -1.90 2.14; Al -1.90 0.00 2.14; Al 0.00 1.90 2.14; Al 0.00 -1.90 -2.14; Al -1.90 0.00 -2.14; Al 0.00 1.90 -2.14; Al 1.90 0.00 -2.14"}}, "on the Al site": {"solution energy, eV": {"against pure Al": {"r²SCAN": 1.25, "PBEsol": 1.27, "RPBE": 1.22, "optB86b-vdW": 1.24}, "Ti-rich": {"r²SCAN": 0.67, "PBEsol": 0.73, "RPBE": 0.7, "optB86b-vdW": 0.71}, "Al-rich": {"r²SCAN": 1.25, "PBEsol": 1.27, "RPBE": 1.22, "optB86b-vdW": 1.24}}, "agreement": "r²SCAN, PBEsol, RPBE and optB86b-vdW put its value against pure Al from 1.22 to 1.27 eV, a spread of 4% of r²SCAN's value.", "in r²SCAN": {"guest's nearest atoms' distances, Å": {"Ti": [2.73, 2.73, 2.73, 2.73], "Al": [2.84, 2.84, 2.85, 2.85, 2.85, 2.85, 2.85, 2.85]}, "guest's Bader charge, e": -1.72, "guest's Bader volume, Å³": 25.4, "guest's moment, μB": 0.0, "relaxation volume, Å³": -0.4, "those distances in the perfect crystal, Å": {"Ti": [2.71, 2.71, 2.71, 2.71], "Al": [2.87, 2.87, 2.87, 2.87, 2.87, 2.87, 2.87, 2.87]}, "guest's distance from the site, Å": 0.0, "largest move of a host atom, Å": 0.04, "strain energy of the fixed cell, eV": 0.0, "atoms around the guest (x y z from it, Å)": "Ti 1.93 1.93 0.00; Ti 1.93 -1.93 0.00; Ti -1.93 1.93 0.00; Ti -1.93 -1.93 0.00; Al 0.00 -1.92 -2.10; Al 1.92 0.00 -2.10; Al 0.00 1.92 -2.10; Al -1.92 0.00 -2.10; Al 1.92 0.00 2.10; Al 0.00 -1.92 2.10; Al 0.00 1.92 2.10; Al -1.92 0.00 2.10", "each Wyckoff site's energy over the lowest, with the quicker settings, eV": [["2b", 0.0], ["4d", 0.37]]}}}, "compared": {"Ti-rich": {"lowest of these sites": {"r²SCAN": "Al site", "PBEsol": "Al site", "RPBE": "Al site", "optB86b-vdW": "Al site"}, "each route's highest saddle over the guest on its lowest site, eV": {"by Al vacancies": {"r²SCAN": 2.98, "PBEsol": 2.82, "RPBE": 2.59, "optB86b-vdW": 2.68}}}, "Al-rich": {"lowest of these sites": {"r²SCAN": "Ti site", "PBEsol": "Ti site", "RPBE": "Ti site", "optB86b-vdW": "Ti site"}, "each route's highest saddle over the guest on its lowest site, eV": {"by Al vacancies": {"r²SCAN": 5.84, "PBEsol": 5.51, "RPBE": 5.16, "optB86b-vdW": 5.34}}}}, "notes_on_the_results": {"doubts": ["The route by Al vacancies has doubts, which its own record lists."]}, "run_times": ["r²SCAN relaxation of the perfect supercell, in our DFT code (108 atoms): 36 s on 16 vCPUs (AMD EPYC).", "r²SCAN single points at the full cutoff, on the fine mesh with a search for lower electronic states, and on the coarse mesh, in our DFT code, 3 runs (108 atoms): 503 to 702 s each on 16 vCPUs (AMD EPYC).", "single points in PBEsol, RPBE, optB86b-vdW, in our DFT code, 3 runs (108 atoms): 72 to 95 s each on 8 vCPUs (AMD EPYC).", "relaxations of a reference crystal or molecule in each functional, in our DFT code, 8 runs (1 to 4 atoms): 4 to 43 s each on 8 vCPUs (AMD EPYC).", "a search for single sites' forms with the learned potential PET-MAD-S 1.6, which only proposes structures, 2 runs (108 atoms): 82 to 149 s each on 4 vCPUs (AMD EPYC).", "r²SCAN relaxations of one site, in our DFT code, 2 runs (108 atoms): 139 to 312 s each on 8 vCPUs (AMD EPYC)."]}